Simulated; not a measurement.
{"formula": "Rb2Sc2ZrTe6", "space_group": "C2/m", "property": "refractive index and optical absorption", "method": {"name": "r²SCAN with spin–orbit coupling, by independent particles, with the shift that would give HSE06's gap without the coupling, and without excitons, local fields or phonons", "program": "dft", "known_error": "In our tests it missed 15 measured gaps of compounds of Tl, Pb or Bi by 0.4 eV on average, mostly too low, and eight refractive indices were 4% too high."}, "notes": ["Each transition is smeared by 0.1 eV, which limits how well an onset is placed.", "The onsets share the error of HSE06's gap. In our tests on 150 semiconductors to which it gave 1 to 4 eV, HSE06 missed the measured gap by 0.3 eV on average, and was up to about 1 eV too narrow in ionic ones.", "The remaining notes are on the crystal's structure and ground state.", "Without spin–orbit coupling, a narrow gap in r²SCAN+rVV10 of a compound of Sb, Te, Hg or Tl can be too wide as well as too narrow.", "With spin–orbit coupling a gap in r²SCAN+rVV10 is usually too narrow, so it needn't be nearer the real one than the gap without."], "structure": {"cell": {"a": 7.237, "b": 12.542, "c": 8.975, "beta": 105.73}, "sites": [["Rb", "4g", 0, 0.1665, 0], ["Sc", "4h", 0, 0.3319, 0.5], ["Zr", "2c", 0, 0, 0.5], ["Te", "4i", 0.2705, 0, 0.3084], ["Te", "8j", 0.2326, 0.1642, 0.6929]], "relaxed_in": "r²SCAN+rVV10", "starting_structure": "a calculated one from the Alexandria database"}, "values": {"refractive_index_at_long_wavelengths": 2.87, "electronic_permittivity": 8.26, "refractive_index_at_589_nm": 3.28, "refractive_index_at_589_nm_by_polarisation": {"perpendicular to the ab plane": 2.94, "along b": 3.47, "along a": 3.5}, "birefringence_at_long_wavelengths": 0.526, "birefringence_at_589_nm": 0.558, "abbe_number": null, "onset_of_direct_absorption_at_1_per_μm_eV": 1.22, "onset_above_band_gap_eV": 0.5, "onset_of_direct_absorption_at_10_per_μm_eV": 1.77, "direct_absorption_at_589_nm_per_μm": 23, "efficiency_of_an_ideal_solar_cell_0.5_μm_thick_by_direct_absorption_percent": 15.4}, "ground_state": {"method": "r²SCAN+rVV10", "program": "dft", "energy_above_hull_meV_per_atom": 1, "magnetic_order": "none"}, "notes_on_the_results": {"notes": ["Every transition is moved up by 0.39 eV, which without the coupling would make the least direct gap 1.52 eV, as in HSE06. The coupling narrows r²SCAN's least direct gap by 0.32 eV, to 0.81 eV, which the shift makes 1.20 eV. It narrows r²SCAN's band gap by 0.30 eV, and the same change turns the 1.02 eV in HSE06 into 0.72 eV.", "Some polarisation reaches 1 per μm at 1.20 eV, and at 1.79 eV all of them do, a spread of 0.59 eV. The first polarisation lies along a and the last perpendicular to the ab plane, 90° apart.", "Up to 8 eV, the mean ε₂, smoothed by 0.1 eV, has peaks of 8.1 at 2.4 eV, 8.1 at 4.2 eV and 6.1 at 7.3 eV.", "Light of 589 nm lies above the direct gap, so the index there is the real part of a complex one, which we haven't tested and which can change fast with the wavelength. The mean index doesn't rise from 656 nm to 486, where it is 3.47 and 2.58, so it has no Abbe number.", "Sunlight (AM1.5G) offers 59.6 mA/cm² above the band gap of 0.72 eV, of which a film 500 nm thick on a mirror, with no reflection at its front, absorbs 38.8 by direct transitions. With only the radiative loss of a perfect absorber with that gap, a film's efficiency would be 15.4%. With so indirect a gap a real film also absorbs with a phonon's help, as silicon does, and could be far more efficient.", "Without the coupling, by the same functional and shift, absorption would reach 1 per μm at 1.52 eV, which is 0.50 eV above its band gap of 1.02 eV; the spread between polarisations would be 0.61 eV; at 589 nm the absorption would be 16 per μm and the index 3.36; a film's efficiency would be 18.7%."]}, "run_times": {"this_property": ["r²SCAN single point, 2 runs (11 atoms): 15 s (30 k-points) and 29 s (100 k-points) on 4 vCPUs (Intel Xeon).", "r²SCAN single point with band energies, 2 runs (11 atoms, 80 k-points): 8 s (bands at 43 k-points) and 10 s (bands at 127 k-points) on 16 vCPUs (AMD EPYC).", "HSE06 single point with band energies (11 atoms, 45 k-points, bands at 7 k-points): 24 s on 16 vCPUs (AMD EPYC).", "r²SCAN+SOC single point with band energies (11 atoms, 45 k-points, with a search for the band edges over many further k-points): 22 s on 16 vCPUs (AMD EPYC).", "r²SCAN+SOC single point with independent-particle optics (11 atoms, 80 k-points, 640-point k-mesh for the optics, 312 bands): 5.9 min on 16 vCPUs (AMD EPYC).", "r²SCAN single point with independent-particle optics (11 atoms, 80 k-points, 640-point k-mesh for the optics, 156 bands): 36 s on 16 vCPUs (AMD EPYC).", "r²SCAN single point with independent-particle optics (11 atoms, 80 k-points, 156 bands, k·p interpolation between the k-points): 3.6 min on 4 vCPUs (Intel Xeon).", "Together these used 2.3 vCPU-hours."]}}